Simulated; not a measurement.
{"formula": "KAuPuSe3", "space_group": "Cmcm", "property": "band gap", "method": {"name": "HSE06, without phonons or spin–orbit coupling", "program": "dft", "known_error": "We have no test on such magnets, and in our tests on four magnetic dioxides of actinides HSE06 missed the measured gap by 0.3 eV on average."}, "notes": ["Whether the gap is direct is judged in the zone of the magnetic cell, which is twice as large as the crystal's primitive cell and folds its bands.", "HSE06 with spin–orbit coupling isn't set up here for magnets.", "Spin–orbit coupling, which is left out, splits a partly filled f shell, and may change this gap markedly.", "The remaining notes are on the crystal's structure and ground state.", "A partly filled 5f shell has several states in r²SCAN, and a calculation can end in one that is up to 0.1 eV per atom above the lowest, with another gap and another ranking of the magnetic orders.", "r²SCAN puts the filled 5f levels of plutonium too high and the empty ones too low, so the real gap may be much wider than r²SCAN's.", "r²SCAN+rVV10 can choose the wrong magnetic order, or give one to a crystal that really has none."], "caution": "The crystal's structure or ground state is in some doubt; see the notes after the results.", "structure": {"cell": {"a": 4.195, "b": 14.262, "c": 10.704}, "sites": [["K", "4c", 0, 0.2505, 0.25], ["Au", "4c", 0, 0.5471, 0.25], ["Pu", "4a", 0, 0, 0], ["Se", "4c", 0, 0.9301, 0.25], ["Se", "8f", 0, 0.3678, 0.542]], "relaxed_in": "r²SCAN+rVV10", "starting_structure": "a calculated one from the Alexandria database"}, "values": {"band_gap_eV": 0.51, "gap_type": "indirect", "least_direct_gap_eV": 0.76, "band_gap_with_spin_orbit_eV": null}, "ground_state": {"method": "r²SCAN+rVV10", "program": "dft", "energy_above_hull_meV_per_atom": 0, "band_gap_eV": 0.16, "magnetic_order": "antiferromagnetic"}, "notes_on_the_results": {"notes": ["The remaining notes are on the crystal's structure and ground state.", "The ground state's moments on plutonium are the spins alone, without the orbital moments that spin–orbit coupling brings. The real moments on plutonium, and their order, may be quite different, or they may vanish."]}, "run_times": {"this_property": ["HSE06 single point with band energies, 4 runs (24 atoms, 12 k-points, spin-polarised): from 33 min to 41 min (both of those: bands at 6 k-points) on 32 vCPUs (Intel Xeon), summing to 2.5 h.", "PBEsol+U single point, 2 runs (24 atoms, 6 k-points, spin-polarised): 56 s to 2.6 min each on 4 vCPUs (Intel Xeon).", "PBEsol+U search for the lowest filling of the orbitals (24 atoms, 6 k-points, spin-polarised, light settings): 7.4 min on 4 vCPUs (Intel Xeon).", "Together these used 80 vCPU-hours."]}}